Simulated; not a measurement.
{"formula": "YPd7Bi2", "space_group": "I4/mmm", "property": "orbital make-up of the electronic states", "method": {"name": "r²SCAN, with Löwdin's projections of the states", "program": "our DFT code", "known_error": "In our tests on 61 crystals, our DFT code and VASP agreed within 0.05 eV on a centre and 1 point on a share nine times in ten, but another choice of orbitals often changes a share by 10 to 60% of itself, and typically moves a centre by 0.1 eV, or by 0.3 for an early metal's d and 0.7 for a metal's p."}, "notes": ["Our DFT code projects the states on free atoms' orbitals, made orthogonal by Löwdin's method, and our own script averages over energy, so counts and shares are approximate.", "A shell's centre is the mean energy of the middle 80% of its filled states, over all its element's atoms, and its marks are the means around their 10% and 90% points. Its count includes its share of the bonds, so a formally empty shell has one too.", "Energies are from the Fermi level, and states are counted down to −12 eV, or −17 for Y 4d, Bi 6s and Bi 6p. A shell may have gaps between its marks, so its centre is a mean and needn't be a level. Weight in a distant band can pull a mark far out, and the centre too.", "Densities of states are of both spins, and are converged to about 5%, except beside narrow peaks and in dips. Those at the Fermi level are averaged over about 0.1 eV, so beside a steep edge they take in its tail.", "The rest of the states lies in shells that aren't named, such as most elements' outer s, or in no orbital, as between the atoms. Most metals' empty p shells aren't projected on, so their neighbours' counts and shares take in part of that weight.", "The d shell of Y is wide enough to take in part of the neighbours' states, so its weight in the filled states and at the Fermi level can be too high.", "These states are calculated without spin–orbit coupling, which would split Bi 6p."], "values": {"filled_shells": {"Y 4d": {"electrons_per_atom": 2.0, "centre_eV": -3.0, "lower_mark_eV": -4.7, "upper_mark_eV": -0.7}, "Pd 4d": {"electrons_per_atom": 9.4, "centre_eV": -2.92, "lower_mark_eV": -4.5, "upper_mark_eV": -1.5}, "Bi 6s": {"electrons_per_atom": 1.7, "centre_eV": -11.48, "lower_mark_eV": -12.2, "upper_mark_eV": -4.9}, "Bi 6p": {"electrons_per_atom": 3.1, "centre_eV": -3.72, "lower_mark_eV": -5.4, "upper_mark_eV": -0.8}}, "states_at_the_fermi_level_per_eV_per_atom": 0.27, "mean_states_per_eV_per_atom_in_ranges_from_the_fermi_level": {"−1.5 to 0 eV": 0.58, "−0.3 to 0 eV": 0.32, "0 to 0.3 eV": 0.24, "0 to 1.5 eV": 0.36}, "shares_at_the_fermi_level_percent": {"Pd 4d": 31, "Bi 6p": 28, "Y 4d": 12, "Bi 6s": 3, "the rest": 25}, "states_at_the_fermi_level_per_eV_per_atom_of_its_element": {"Y 4d": 0.33, "Pd 4d": 0.12, "Bi 6s": 0.041, "Bi 6p": 0.38}}, "structure": {"cell": {"a": 4.049, "c": 23.618}, "sites": [["Y", "2a", 0, 0, 0], ["Pd", "2b", 0, 0, 0.5], ["Pd", "4d", 0, 0.5, 0.25], ["Pd", "8g", 0, 0.5, 0.0879], ["Bi", "4e", 0, 0, 0.332]], "relaxed_in": "r²SCAN", "starting_structure": "a calculated one from the Alexandria database"}, "ground_state": {"method": "r²SCAN", "program": "our DFT code", "energy_above_hull_meV_per_atom": 52, "magnetic_order": "none"}, "notes_on_the_results": {"notes": ["Within 1.5 eV of the Fermi level the density of states, per eV and atom and averaged over about 0.1 eV, is highest (1.04) at −1.35 eV. Within 1.5 eV of the Fermi level it is lowest (0.22) at +0.15 eV."]}, "run_times": {"this_property": ["Our DFT code, r²SCAN single point with density of states (10 atoms, 9×9×9 k-mesh, 17×17×17 k-mesh for the density of states): 40 s on 16 vCPUs (AMD EPYC)."]}}